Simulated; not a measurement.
{"formula": "NdAuAl", "space_group": "Pnma", "property": "Bader charges", "method": {"name": "r²SCAN, with Bader's analysis of the density", "program": "our DFT code", "known_error": "In our tests on ten compounds of lanthanides with 4f in the core, our DFT code's charge on the lanthanide was 0.03 to 0.08 e higher than VASP's, and no other element's differed by more."}, "notes": ["A Bader charge is not an oxidation state: in a salt it's usually smaller, and in an alloy it also counts how the atoms share the space.", "Our own script averages the atoms' charges, and gives any maximum of the density on a bond between two like atoms of a non-metal or metalloid to those atoms.", "Electrons between the atoms, as in an electride, count as an atom's unless the density has a maximum there.", "The values leave out spin–orbit coupling.", "The remaining notes are on the crystal's structure and ground state.", "Nd is calculated as trivalent, with its 4f electrons held in the core, so their moment and levels are left out. Its PAW file is pslibrary's, regenerated with an added f projector that was set by agreement with VASP.", "The ground state's values with spin–orbit coupling are our DFT code's without it, plus the changes that VASP finds in r²SCAN, since our DFT code can't add it with our PAW files that hold 4f electrons in the core."], "caution": "The crystal's structure or ground state is in some doubt; see the notes after the results.", "structure": {"cell": {"a": 7.501, "b": 4.561, "c": 7.789}, "sites": [["Nd", "4c", 0.0095, 0.25, 0.195], ["Au", "4c", 0.2975, 0.25, 0.9078], ["Al", "4c", 0.1728, 0.25, 0.5807]], "relaxed_in": "r²SCAN", "starting_structure": "a calculated one from the Materials Project"}, "values": {"mean_charges_e": {"Nd": 1.51, "Au": -2.52, "Al": 1.01}, "mean_basin_volumes_Å3": {"Nd": 20.5, "Au": 33.1, "Al": 13.0}}, "ground_state": {"method": "r²SCAN", "program": "our DFT code", "energy_above_hull_meV_per_atom": 0, "magnetic_order_without_4f_moments": "none"}, "notes_on_the_results": {"notes": ["The remaining notes are on the crystal's structure and ground state.", "Learned potentials relaxed some other structures of this formula and put them higher, and DFT didn't calculate them, so one may still be lower."]}, "run_times": {"this_property": ["Our DFT code, r²SCAN single point with Bader charges (12 atoms, 350 k-points): 16 s on 16 vCPUs (AMD EPYC)."]}}